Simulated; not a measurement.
{"formula": "AgSn3Se4", "space_group": "I4/mmm", "property": "Bader charges", "method": {"name": "r²SCAN+rVV10, with Bader's analysis of the density", "program": "our DFT code", "known_error": "In our tests on over 100 crystals, our DFT code's and VASP's mean charges of an element differed by 0.01 e in the median, and by about 0.3 e at most, in perchlorates, where our DFT code's match a calculation with all the electrons."}, "notes": ["A Bader charge is not an oxidation state: in a salt it's usually smaller, and in an alloy it also counts how the atoms share the space.", "Our own script averages the atoms' charges, and gives any maximum of the density on a bond between two like atoms of a non-metal or metalloid to those atoms.", "Electrons between the atoms, as in an electride, count as an atom's unless the density has a maximum there.", "The values leave out spin–orbit coupling."], "values": {"mean_charges_e": {"Ag": 0.39, "Sn": 0.98, "Se": -0.83}, "mean_basin_volumes_Å3": {"Ag": 20.2, "Sn": 21.8, "Se": 28.0}}, "structure": {"cell": {"a": 5.828, "c": 11.641}, "sites": [["Ag", "2a", 0, 0, 0], ["Sn", "2b", 0, 0, 0.5], ["Sn", "4d", 0, 0.5, 0.25], ["Se", "4c", 0, 0.5, 0], ["Se", "4e", 0, 0, 0.2471]], "relaxed_in": "r²SCAN+rVV10", "starting_structure": "a calculated one from the Alexandria database"}, "ground_state": {"method": "r²SCAN+rVV10", "program": "our DFT code", "energy_above_hull_meV_per_atom": 40, "magnetic_order": "none"}, "run_times": {"this_property": ["Our DFT code, r²SCAN+rVV10 single point with Bader charges (8 atoms, 432 k-points): 25 s on 4 vCPUs (AMD EPYC)."]}}